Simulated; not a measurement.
{"formula": "CaAl2SiO6", "space_group": "Cc", "property": "spontaneous polarisation and its reversal", "method": {"name": "r²SCAN, by the Berry phase along a path from a relaxed non-polar structure, at 0 K", "program": "The DFT code, with our own scripts for that structure, the path, the branch and the barrier", "known_error": "The error of these figures isn't known, since our tests against measurement counted no such run."}, "notes": ["Of four far references that were found, DFT was given only the two that a learned potential, PET-OMat, chose after relaxing each itself. No value here is the potential's.", "References were sought only in the crystal's primitive cell. An antipolar order that needs a larger cell wasn't tried, and could lie far lower, even below the crystal.", "The search can miss a real ferroelectric, as in our tests it did NaNO₂, which reverses by turning its groups.", "The remaining notes are on the crystal's structure and ground state.", "The gap in r²SCAN is typically 20 to 30% too narrow, by our tests."], "caution": "Some of these results are doubtful; see the notes after them.", "values": {"spontaneous_polarisation_μC_per_cm2": null, "switching_barrier_upper_bound_meV_per_atom": null, "polar_well_depth_upper_bound_meV_per_atom": null, "ideal_switching_field_upper_bound_MV_per_cm": null}, "structure": {"cell": {"a": 9.631, "b": 8.631, "c": 5.268, "beta": 105.91}, "sites": [["Ca", "4a", 0, 0.1866, 0], ["Al", "4a", 0.0081, 0.4107, 0.5208], ["Al", "4a", 0.2972, 0.402, 0.9695], ["Si", "4a", 0.2223, 0.0963, 0.5418], ["O", "4a", 0.1065, 0.4266, 0.8833], ["O", "4a", 0.1402, 0.2576, 0.4626], ["O", "4a", 0.1626, 0.0111, 0.7714], ["O", "4a", 0.3737, 0.4742, 0.7329], ["O", "4a", 0.3719, 0.2226, 0.0802], ["O", "4a", 0.3973, 0.0898, 0.634]], "relaxed_in": "r²SCAN", "starting_structure": "a calculated one from the Materials Project"}, "ground_state": {"method": "r²SCAN", "program": "dft", "energy_above_hull_meV_per_atom": 56, "magnetic_order": "none"}, "notes_on_the_results": {"notes": ["This run failed a check, so its figures are only in these notes, as calculated, and aren't given as values. The route that was found is so long and so high that it says little of the crystal's own polarisation.", "The polarisation came out as 78.4 μC/cm², along [0.19 0 1]. The polarisation is the change from the reference, a non-polar structure halfway to the reversed crystal, on the one branch that the Berry phase follows over 11 points of a path from there to the crystal, which are interpolated and not relaxed. It is the charge that this route carries, and one that moves other atoms, or turns whole molecules, can give another size or the opposite sign.", "Relaxed with its symmetry held, the reference has space group C2/c, and came out 524 meV per atom above the crystal.", "With its own axes and origin, it has a = 8.836 Å, b = 9.222 Å, c = 5.291 Å and beta = 110.64°, with Ca at 4e (0, 0.7713, 0.25), Al at 8f (0.165, 0.4283, 0.2072), Si at 4e (0, 0.0961, 0.25), O at 4a (0, 0, 0), O at 4c (0.25, 0.25, 0), O at 4e (0, 0.2717, 0.25), O at 4e (0, 0.5362, 0.25) and O at 8f (0.228, 0.0705, 0.4201).", "From the reference to the crystal, the crystal's sites move along the polarisation by Ca +0.25, Al1 +0.28, Al2 +0.42, Si +0.64, O1 −0.24, O2 +0.18, O3 +0.49, O4 −0.15, O5 −0.49 and O6 +0.21 Å, measured from the mean of the O atoms. The largest shift in any direction is 1.53 Å, of Al.", "Barrier to reversal: 524 meV per atom, since the reference is the top of the path. Another route could be easier.", "Ideal switching field: 307 MV/cm, from the path's steepest slope of the energy against the polarisation, with the whole crystal turning over at once. That is 3.0 times the path's mean slope, against 1.5 in a simple double well. Much of it may therefore arise because the points between the ends aren't relaxed. Real crystals switch at far lower fields, by moving the walls between domains, if they don't break down first.", "The path has a gap at every point that was calculated, and the reference's is 3.34 eV.", "Another reference, in space group C2/c, lies 481 meV per atom above the crystal, so the polar well is at most that deep. Its unrelaxed path's barrier is 819 meV per atom. By that route the polarisation would be 99.2 μC/cm² along [1 0 0.74], since other atoms end in other places, and so more or less charge is carried across the crystal.", "The search found only far references, which take a large shear, or a shift of over 1.2 Å for some atom or 0.56 Å as a root mean square. A real crystal may well not switch by so long a route.", "A path with a barrier of over 300 meV per atom doesn't show that a field could reverse the crystal.", "The remaining notes are on the crystal's structure and ground state.", "Another structure of this formula, one from the Materials Project in space group C2, lies 36 meV per atom below the crystal."]}, "run_times": {"this_property": ["The learned potential PET-OMat, screening of polarisation-switching paths (20 atoms, 4 paths): 34 s on 4 vCPUs (AMD EPYC).", "r²SCAN relaxation, 4 runs (20 atoms): from 5 s (50 k-points, 2 steps) to 17 s (45 k-points, 17 steps) on 16 vCPUs (Intel Xeon), summing to 40 s.", "r²SCAN single point, 2 runs (20 atoms): 8 s (175 k-points) and 8 s (196 k-points) on 16 vCPUs (Intel Xeon).", "r²SCAN single point with band energies, 2 runs (20 atoms): 8 s (48 k-points, bands at 105 k-points) and 10 s (50 k-points, bands at 90 k-points) on 16 vCPUs (Intel Xeon).", "r²SCAN single point with band energies, 2 runs (20 atoms): 15 s (50 k-points, bands at 10 k-points) and 16 s (48 k-points, bands at 6 k-points) on 4 vCPUs (Intel Xeon).", "r²SCAN single point with Berry-phase polarisation, 11 runs (20 atoms, 252 k-points): 11 to 24 s each on 16 vCPUs, summing to 3.1 min.", "r²SCAN single point with Berry-phase polarisation, 11 runs (20 atoms, 80 k-points): 15 to 23 s each on 4 vCPUs (Intel Xeon), summing to 3.9 min.", "Together these used 89 vCPU-minutes."]}}